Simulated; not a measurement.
{"formula": "Ti4CNS2", "space_group": "P-3m1", "property": "optical response and colour of a metal", "method": {"name": "r²SCAN", "program": "dft", "known_error": "In our tests on 21 metals, its reflectance near 633 nm missed the measured one by 4 percentage points in the median, but by 19 to 28 in copper, TiN and AuAl₂, and in an earlier test by 38 in VN."}, "notes": ["The spectrum is that of independent particles, without local fields or spin–orbit coupling. The free electrons' damping isn't calculated, but taken as 0.1 eV. The transitions between bands are smeared by 0.1 eV, and their lifetimes, which would smooth peaks and dips, are left out.", "A reflectance is a flat surface's at normal incidence, and the colour is that of its mirror reflection in daylight. They and ε are means over polarisations. The film is free-standing and has that mean ε, and the sunlight is AM1.5G. The sphere is far smaller than the wavelength, and a value for a range is a mean over photon energy.", "The lowest plasmon is taken as the first energy at which ε₁ rises through zero with an ε₂ under 2, or under 5 if that zero is sharp. The strongest peak of energy loss can lie far higher. Over 8 eV ε₁ often grazes zero, so the plasmon can be many eV wide, and another zero could have counted. Its energy hasn't been tested against measurement."], "values": {"unscreened_plasma_energy_of_free_electrons_eV": 3.75, "least_unscreened_plasma_energy_over_polarisations_eV": 3.33, "polarisation_of_plasmon_and_onset": "across c", "lowest_plasmon_eV": 21.92, "interband_onset_eV": null, "reflectance_percent": {"450 nm": 37, "550 nm": 52, "633 nm": 52, "650 nm": 52}, "permittivity_at_633_nm": {"ε1": -0.03, "ε2": 15}, "interband_ε2": {"0.5 eV": 31, "0.75 eV": 38, "1 eV": 35, "1.25 eV": 28, "1.5 eV": 22, "2 eV": 15, "3 eV": 9.5, "5 eV": 10}, "plasmonic_quality_−ε1/ε2_at_633_nm": 0.0, "colour_CIELAB": {"L*": 76, "a*": -3, "b*": 14, "C*": 14}, "sunlight_absorbed_by_an_opaque_piece_percent": 45, "daylight_through_a_10_nm_film_percent": 33, "width_of_hyperbolic_range_eV": 0.0, "absorption_of_a_small_sphere_in_water_um2_per_um3": {"400 to 700 nm": 22, "700 to 1350 nm": 5.8}, "mean_interband_ε2_from_800_to_2500_nm": 32}, "structure": {"cell": {"a": 3.201, "c": 11.098}, "sites": [["Ti", "2d", "1/3", "2/3", 0.0994], ["Ti", "2d", "1/3", "2/3", 0.4058], ["C", "1a", 0, 0, 0], ["N", "1b", 0, 0, 0.5], ["S", "2d", "1/3", "2/3", 0.7467]], "relaxed_in": "r²SCAN", "starting_structure": "a calculated one from the Open Quantum Materials Database"}, "ground_state": {"method": "r²SCAN", "program": "dft", "energy_above_hull_meV_per_atom": 17, "magnetic_order": "none"}, "notes_on_the_results": {"notes": ["The free electrons' plasma energy is 3.75 eV (3.9 across c and 3.3 along c). The plasmon is given for light polarised across c, where the crystal conducts best. That polarisation's ε₁ first rises through zero at 2.68 eV, but with an ε₂ of 6.3 that is too damped to count as a plasmon. The lowest zero that is sharp, or has little loss, is the plasmon at 21.92 eV.", "Up to 8 eV, the mean ε₂ of the transitions between bands has a local peak of 10 at 5.0 eV. For light polarised across c, the ε₂ of the transitions between bands is already over 1 at 0.3 eV, the lowest energy that is looked at, so no onset is given. A clear window, in which it stays under 1 just above the plasmon, is looked for only where the plasmon lies under 5 eV.", "At 633 nm, by axis, ε is −3.6 + 13i across c and 7.2 + 19i along c. Depending on the polarisation, it reflects 53% across c and 48% along c, a contrast of 5 points.", "Between 0.5 and 5 eV, a small sphere of it in water absorbs with its most prominent peak at 2.58 eV, where its cross-section for each volume is 28 μm² per μm³ and ε is −0.89 + 6.7i for the polarisation that absorbs most. By 5 eV that cross-section has risen further, to 41. The sphere's plasmon needs ε₁ near −3.5 and a small ε₂.", "From 0.57 eV to 2.67 eV, ε₁ is negative for one polarisation and positive for another, and that is the widest of several such stretches. But to count as hyperbolic it has to be larger in size than ε₂ in both, and no such range is 0.05 eV wide. Within that stretch it comes nearest at 1.80 eV, where ε is −5.1 + 14i across c and 6.0 + 17i along c."]}, "run_times": {"this_property": ["r²SCAN single point with independent-particle optics (8 atoms, 784 k-points, 89 bands, k·p interpolation between the k-points): 75 s on 4 vCPUs (AMD EPYC)."]}}